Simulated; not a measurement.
{"formula": "AgRu2(P2O7)2", "space_group": "P-1", "property": "phonon spectrum", "method": {"name": "harmonic phonons by finite displacements in r²SCAN", "program": "The DFT code for the forces and phonopy 4.13 for the interpolation, with our own scripts for the force constants and sums", "known_error": "In our tests on crystals that r²SCAN makes magnetic metals, the highest optical frequency at Γ, without any longitudinal shift, was typically 4% from the measured one and at worst 19% (12 crystals), but it gave a stable ferromagnet (hcp Co) a large imaginary mode in two programs."}, "notes": ["The force constants are from frozen waves at 8 distinct wavevectors, on a superlattice that is at least 9 Å across. The softest waves were calculated again with more k-points. One further wave was calculated apart, and the interpolation doesn't use it.", "The electrons are smeared by 0.15 eV, which weakens any anomaly that comes from the Fermi surface.", "The sums over the modes are given whether or not the crystal survives to each temperature, and leave out anharmonicity, thermal expansion, the electrons' part and the spins' part.", "The k-points can move a metal's low modes far: in our tests a denser mesh raised one by half in one metal, and made a large imaginary one real in another.", "The spectrum is that of this magnetic state, and weak moments that the real metal lacks could hide an instability.", "An instability that the Fermi surface causes between the calculated wavevectors could be missed, as could a weak one to a uniform strain.", "The Debye temperature is that of a Debye spectrum with the same mean frequency, and can lie far from the usual one, which rests on the sound waves.", "Wavevectors q are in the reciprocal axes of the conventional cell.", "The remaining notes are on the crystal's structure and ground state.", "Without a U, r²SCAN can turn an insulating oxide or halide with moments into a metal.", "r²SCAN can give a metal moments that are too large, or that the real one lacks, and can choose the wrong order."], "caution": "Some of these results are doubtful; see the notes after them.", "structure": {"cell": {"a": 4.803, "b": 6.994, "c": 8.002, "alpha": 91.06, "beta": 92.6, "gamma": 105.75}, "sites": [["Ag", "1a", 0, 0, 0], ["Ru", "1b", 0, 0, 0.5], ["Ru", "1e", 0.5, 0.5, 0], ["P", "2i", 0.0212, 0.6266, 0.7547], ["P", "2i", 0.3822, 0.7643, 0.3015], ["O", "2i", 0.1347, 0.3264, 0.0915], ["O", "2i", 0.1182, 0.8033, 0.6473], ["O", "2i", 0.184, 0.9024, 0.3047], ["O", "2i", 0.2043, 0.5453, 0.3524], ["O", "2i", 0.278, 0.5478, 0.801], ["O", "2i", 0.3721, 0.1902, 0.5653], ["O", "2i", 0.4705, 0.7527, 0.1211]], "relaxed_in": "r²SCAN", "starting_structure": "a calculated one from the Open Quantum Materials Database"}, "values": {"has_imaginary_modes": null, "highest_frequency_cm-1": 1146, "optical_frequencies_at_gamma_cm-1": [20, 46, 80, 94, 120, 123, 136, 170, 177, 180, 196, 202, 214, 226, 232, 243, 251, 261, 278, 286, 296, 331, 346, 366, 372, 376, 394, 413, 425, 438, 453, 470, 471, 487, 493, 520, 521, 556, 571, 588, 594, 610, 613, 643, 746, 760, 913, 929, 971, 977, 999, 1001, 1014, 1018, 1048, 1060, 1066, 1092, 1143, 1145], "frequencies_at_zone_boundary_cm-1": {"q = (0, 1/2, 0)": [17, 38, 65, 80, 84, 98, 117, 122, 128, 136, 163, 165, 181, 192, 199, 206, 214, 225, 226, 258, 265, 274, 287, 288, 312, 338, 352, 374, 381, 405, 409, 429, 448, 455, 470, 471, 489, 506, 509, 537, 551, 582, 584, 588, 604, 637, 643, 736, 758, 911, 921, 968, 976, 994, 1003, 1014, 1030, 1049, 1060, 1078, 1088, 1140, 1142], "q = (0, 1/2, 1/2)": [17, 40, 60, 72, 80, 91, 109, 115, 119, 147, 148, 167, 177, 196, 205, 206, 219, 232, 245, 247, 259, 270, 278, 306, 331, 332, 352, 365, 382, 397, 423, 426, 444, 452, 470, 475, 497, 504, 508, 530, 560, 568, 585, 590, 609, 614, 666, 736, 757, 914, 916, 968, 983, 1000, 1001, 1015, 1019, 1059, 1070, 1074, 1077, 1138, 1143], "q = (0, 0, 1/2)": [17, 40, 66, 72, 75, 81, 89, 102, 115, 132, 136, 169, 197, 200, 201, 220, 230, 234, 235, 247, 258, 278, 291, 296, 330, 348, 352, 373, 384, 394, 402, 440, 442, 443, 466, 477, 484, 499, 514, 527, 548, 580, 584, 596, 609, 626, 633, 749, 757, 920, 922, 976, 980, 993, 1005, 1014, 1016, 1053, 1058, 1077, 1085, 1143, 1143], "q = (1/2, 0, 1/2)": [25, 39, 93, 96, 100, 115, 123, 140, 161, 165, 167, 191, 195, 199, 204, 209, 215, 229, 234, 245, 256, 270, 276, 293, 308, 322, 346, 360, 379, 380, 400, 410, 435, 458, 461, 482, 485, 488, 532, 534, 571, 580, 594, 594, 622, 624, 640, 749, 750, 905, 912, 971, 973, 980, 1006, 1023, 1025, 1046, 1062, 1068, 1084, 1130, 1146], "q = (1/2, 0, 0)": [26, 39, 82, 103, 104, 110, 136, 144, 156, 169, 170, 179, 191, 199, 205, 213, 225, 231, 235, 247, 248, 266, 266, 285, 317, 335, 338, 361, 365, 393, 403, 421, 422, 451, 468, 474, 482, 500, 528, 547, 560, 585, 588, 594, 622, 627, 639, 746, 752, 902, 915, 968, 968, 999, 1004, 1020, 1025, 1052, 1057, 1068, 1083, 1137, 1141], "q = (1/2, 1/2, 1/2)": [27, 39, 73, 92, 96, 121, 128, 139, 144, 177, 179, 183, 192, 199, 203, 210, 216, 232, 238, 246, 248, 264, 270, 284, 317, 337, 338, 368, 371, 388, 401, 423, 433, 443, 475, 477, 486, 501, 505, 534, 560, 583, 585, 602, 616, 631, 648, 752, 754, 912, 917, 970, 975, 998, 1008, 1012, 1025, 1043, 1063, 1067, 1085, 1130, 1137], "q = (1/2, 1/2, 0)": [28, 39, 82, 100, 114, 123, 127, 137, 146, 155, 158, 177, 188, 199, 206, 212, 216, 230, 242, 242, 248, 269, 286, 305, 309, 330, 348, 362, 368, 386, 414, 416, 431, 457, 458, 474, 489, 496, 514, 529, 565, 574, 587, 595, 625, 627, 650, 747, 759, 914, 915, 964, 982, 998, 1004, 1016, 1022, 1050, 1061, 1071, 1076, 1128, 1142]}, "dispersion_cm-1": {"(ζ, 0, 0)": {"ζ = 0": [0, 0, 0, 20, 46, 81, 94, 120, 123, 136, 170, 177, 180, 196, 202, 214, 226, 232, 243, 251, 261, 278, 286, 296, 331, 346, 366, 372, 376, 394, 413, 425, 438, 453, 470, 471, 487, 493, 520, 521, 556, 571, 588, 594, 610, 613, 643, 746, 760, 913, 929, 971, 977, 999, 1001, 1014, 1018, 1048, 1060, 1066, 1092, 1143, 1145], "ζ = 1/4*": [22, 36, 49, 64, 94, 104, 110, 121, 135, 150, 160, 169, 184, 200, 217, 220, 221, 232, 241, 247, 258, 267, 280, 294, 329, 339, 343, 366, 380, 386, 407, 426, 442, 451, 463, 473, 477, 498, 522, 537, 555, 582, 592, 597, 611, 624, 639, 746, 756, 910, 921, 967, 980, 995, 1006, 1009, 1023, 1049, 1060, 1067, 1088, 1140, 1143], "ζ = 1/2": [26, 39, 82, 103, 104, 110, 136, 144, 156, 169, 170, 179, 191, 199, 205, 213, 225, 231, 235, 247, 248, 266, 266, 285, 317, 335, 338, 361, 365, 393, 403, 421, 422, 451, 468, 474, 482, 500, 528, 547, 560, 585, 588, 594, 622, 627, 639, 746, 752, 902, 915, 968, 968, 999, 1004, 1020, 1025, 1052, 1057, 1068, 1083, 1137, 1141]}, "(0, ζ, 0)": {"ζ = 0": [0, 0, 0, 20, 46, 81, 94, 120, 123, 136, 170, 177, 180, 196, 202, 214, 226, 232, 243, 251, 261, 278, 286, 296, 331, 346, 366, 372, 376, 394, 413, 425, 438, 453, 470, 471, 487, 493, 520, 521, 556, 571, 588, 594, 610, 613, 643, 746, 760, 913, 929, 971, 977, 999, 1001, 1014, 1018, 1048, 1060, 1066, 1092, 1143, 1145], "ζ = 1/4*": [17, 32, 42, 53, 71, 87, 104, 119, 127, 134, 159, 178, 184, 192, 204, 207, 224, 225, 231, 256, 271, 273, 288, 290, 321, 337, 358, 372, 383, 398, 412, 431, 440, 454, 468, 476, 485, 498, 517, 528, 554, 578, 586, 589, 607, 625, 644, 741, 759, 912, 925, 971, 975, 996, 1004, 1013, 1025, 1049, 1060, 1069, 1091, 1141, 1144], "ζ = 1/2": [17, 38, 65, 80, 84, 98, 117, 122, 128, 136, 163, 165, 181, 192, 199, 206, 214, 225, 226, 258, 265, 274, 287, 288, 312, 338, 352, 374, 381, 405, 409, 429, 448, 455, 470, 471, 489, 506, 509, 537, 551, 582, 584, 588, 604, 637, 643, 736, 758, 911, 921, 968, 976, 994, 1003, 1014, 1030, 1049, 1060, 1078, 1088, 1140, 1142]}, "(0, 0, ζ)": {"ζ = 0": [0, 0, 0, 20, 46, 81, 94, 120, 123, 136, 170, 177, 180, 196, 202, 214, 226, 232, 243, 251, 261, 278, 286, 296, 331, 346, 366, 372, 376, 394, 413, 425, 438, 453, 470, 471, 487, 493, 520, 521, 556, 571, 588, 594, 610, 613, 643, 746, 760, 913, 929, 971, 977, 999, 1001, 1014, 1018, 1048, 1060, 1066, 1092, 1143, 1145], "ζ = 1/4*": [17, 32, 40, 46, 55, 88, 94, 107, 119, 135, 157, 170, 187, 200, 204, 217, 229, 231, 238, 252, 258, 281, 286, 295, 333, 343, 360, 373, 380, 394, 407, 431, 440, 450, 467, 476, 484, 497, 516, 525, 552, 575, 587, 595, 610, 618, 639, 747, 759, 915, 927, 973, 979, 995, 1005, 1013, 1017, 1049, 1062, 1069, 1090, 1143, 1144], "ζ = 1/2": [17, 40, 66, 72, 75, 81, 89, 102, 115, 132, 136, 169, 197, 200, 201, 220, 230, 234, 235, 247, 258, 278, 291, 296, 330, 348, 352, 373, 384, 394, 402, 440, 442, 443, 466, 477, 484, 499, 514, 527, 548, 580, 584, 596, 609, 626, 633, 749, 757, 920, 922, 976, 980, 993, 1005, 1014, 1016, 1053, 1058, 1077, 1085, 1143, 1143]}}, "density_of_states": {"bin_width_cm-1": 100, "percent_of_modes": [8, 14, 16, 10, 12, 10, 5, 3, 0, 8, 11, 3]}, "mean_frequency_cm-1": 492, "mean_frequency_by_element_cm-1": {"Ag": 65, "Ru": 259, "P": 620, "O": 519}, "debye_temperature_of_the_mean_frequency_K": 944, "widest_gap_cm-1": 139, "branch_groups": [{"branches": 47, "range_cm-1": [0, 666], "kinetic_energy_percent": {"O": 66, "P": 15, "Ru": 13}}, {"branches": 2, "range_cm-1": [736, 763], "kinetic_energy_percent": {"P": 50, "O": 50}}, {"branches": 2, "range_cm-1": [902, 929], "kinetic_energy_percent": {"O": 80, "P": 20}}, {"branches": 6, "range_cm-1": [962, 1030], "kinetic_energy_percent": {"O": 67, "P": 33}}, {"branches": 4, "range_cm-1": [1043, 1092], "kinetic_energy_percent": {"O": 74, "P": 26}}, {"branches": 2, "range_cm-1": [1128, 1146], "kinetic_energy_percent": {"O": 72, "P": 28}}], "zero_point_energy_meV_per_atom": 91.5, "vibrational_free_energy_meV_per_atom": {"50 K": 91, "100 K": 89, "200 K": 81, "298 K": 66, "600 K": -9, "1000 K": -161}, "vibrational_entropy_J_per_K_mol_atoms": {"50 K": 1.9, "100 K": 5.0, "200 K": 11.4, "298 K": 17.1, "600 K": 30.4, "1000 K": 42.0}, "isochoric_heat_capacity_J_per_K_mol_atoms": {"50 K": 2.8, "100 K": 6.5, "200 K": 12.3, "298 K": 16.1, "600 K": 21.5, "1000 K": 23.5}, "isochoric_specific_heat_at_298_K_J_per_g_K": 0.514, "mean_on_site_force_constant_N_per_m": {"Ag": 51, "Ru": 537, "P": 909, "O": 353}, "rms_displacement_along_one_axis_at_298_K_Å": null, "rms_displacement_along_one_axis_at_0_K_Å": null, "rms_displacement_by_axis_at_298_K_Å": null}, "ground_state": {"method": "r²SCAN", "program": "dft", "energy_above_hull_meV_per_atom": 0, "magnetic_order": "ferromagnetic"}, "notes_on_the_results": {"notes": ["No mode is imaginary at the wavevectors that were calculated. Between them the interpolation dips to 36i cm⁻¹ in a few modes, which is probably its own error. Calculated directly at q = (−1/6, 1/6, 1/3), where it gave 34i, the lowest mode is 20 cm⁻¹. At its other dips, calculated directly, the lowest mode is 20 cm⁻¹ at q = (1/6, 1/6, −1/2).", "The zone's boundary is listed only where a wave doubles the cell. The softest mode there has 99% of its kinetic energy on Ag, and moves the atoms mostly along a. Ag moves furthest.", "The displacements are unsettled and may be far off, and the sums at 50 to 200 K are less sure than the rest, since they rest on the longest waves, which the interpolation makes too soft.", "A mode at Γ or on the zone's boundary is too soft, beside the calculation's noise, to be sure of its frequency or that it's real.", "It's calculated as a metal, without LO–TO splitting, so if the real crystal has a gap, the top of each band of modes may be too low.", "The forces are those of its calculated ferromagnetic order at 0 K.", "The dispersion's lines are in the reciprocal axes of the conventional cell, and run from Γ up to the wave that doubles the primitive cell. A point with * is interpolated, which is least sure for the lowest branches, and can make a real mode imaginary. On a superlattice under 10 Å across, a low mode with * can be off by half or more, as one was in our test of HfVGe. Here the interpolation may well make the lowest modes too soft.", "The remaining notes are on the crystal's structure and ground state.", "The ground state leaves out spin–orbit coupling, which is strong on Ru, and can change or remove the moments, and with them the order and any gap."]}, "run_times": {"this_property": ["r²SCAN single point, 509 runs (spin-polarised): from 40 s (21 atoms, 144 k-points) to 11 min (126 atoms, 30 k-points) on 16 vCPUs, summing to 31 h.", "phonopy, phonon spectrum and thermal properties from given force constants (21 atoms): 4 s on 4 vCPUs (AMD EPYC).", "phonopy, phonon density of states from given force constants (21 atoms): 3 s on 4 vCPUs (AMD EPYC).", "phonopy, phonon dispersion from given force constants (21 atoms): 2 s on 4 vCPUs (AMD EPYC).", "Together these used 489 vCPU-hours."]}}